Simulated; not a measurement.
{"formula": "C12H8N2O6U", "space_group": "Cc", "property": "Bader charges", "method": {"name": "r²SCAN+rVV10, with Bader's analysis of the density", "program": "our DFT code", "known_error": "In our tests on over 100 crystals, our DFT code's and VASP's mean charges of an element differed by 0.01 e in the median, and by about 0.3 e at most, in perchlorates, where our DFT code's match a calculation with all the electrons."}, "notes": ["Sites are numbered by element in the order of the structure's list, and are given only where an element's atoms differ by 0.05 e or more.", "A Bader charge is not an oxidation state: in a salt it's usually smaller, and in an alloy it also counts how the atoms share the space.", "Our own script averages the atoms' charges, and gives any maximum of the density on a bond between two like atoms of a non-metal or metalloid to those atoms.", "The values leave out spin–orbit coupling.", "The remaining notes are on the crystal's structure and ground state.", "The gap in r²SCAN+rVV10 is typically 20 to 30% too narrow, by our tests.", "With spin–orbit coupling a gap in r²SCAN+rVV10 is usually too narrow, so it needn't be nearer the real one than the gap without."], "values": {"mean_charges_e": {"N": -1.34, "H": 0.11, "U": 3.07, "C": 0.46, "O": -1.13}, "charges_of_unlike_sites_e": {"H1": 0.16, "H2": 0.1, "H3": 0.12, "H4": 0.09, "H5": 0.12, "H6": 0.08, "H7": 0.11, "H8": 0.11, "C1": 0.52, "C2": 0.54, "C3": -0.01, "C4": -0.02, "C5": -0.02, "C6": -0.01, "C7": 0.01, "C8": -0.02, "C9": 1.75, "C10": 0.49, "C11": 1.73, "C12": 0.52, "O1": -1.23, "O2": -0.93, "O3": -1.24, "O4": -0.91, "O5": -1.26, "O6": -1.23}, "mean_basin_volumes_Å3": {"N": 13.2, "H": 6.0, "U": 15.0, "C": 9.4, "O": 16.7}}, "structure": {"cell": {"a": 8.397, "b": 12.395, "c": 11.83, "beta": 98.38}, "sites": [["N", "4a", 0, 0.0228, 0], ["N", "4a", 0.0089, 0.3342, 0.0241], ["H", "4a", 0.0792, 0.3942, 0.1865], ["H", "4a", 0.1085, 0.004, 0.8566], ["H", "4a", 0.1032, 0.239, 0.6215], ["H", "4a", 0.1619, 0.1313, 0.2509], ["H", "4a", 0.159, 0.2874, 0.4235], ["H", "4a", 0.3242, 0.1563, 0.7569], ["H", "4a", 0.3753, 0.0732, 0.9477], ["H", "4a", 0.404, 0.1387, 0.1492], ["U", "4a", 0.2375, 0.4144, 0.9261], ["C", "4a", 0.0164, 0.0568, 0.1089], ["C", "4a", 0.1273, 0.0303, 0.9447], ["C", "4a", 0.1583, 0.1007, 0.1649], ["C", "4a", 0.2176, 0.2206, 0.5941], ["C", "4a", 0.2467, 0.2458, 0.4845], ["C", "4a", 0.275, 0.0701, 0.9956], ["C", "4a", 0.291, 0.1061, 0.1077], ["C", "4a", 0.3396, 0.1729, 0.6692], ["C", "4a", 0.3694, 0.4555, 0.6651], ["C", "4a", 0.3947, 0.219, 0.4537], ["C", "4a", 0.4408, 0.2506, 0.3401], ["C", "4a", 0.483, 0.1454, 0.6311], ["O", "4a", 0.0745, 0.2933, 0.8202], ["O", "4a", 0.1053, 0.4792, 0.3716], ["O", "4a", 0.2478, 0.5034, 0.1063], ["O", "4a", 0.3651, 0.307, 0.9816], ["O", "4a", 0.3759, 0.4223, 0.7663], ["O", "4a", 0.3588, 0.3128, 0.2758]], "relaxed_in": "r²SCAN+rVV10", "starting_structure": "a measured one from the Crystallography Open Database"}, "ground_state": {"method": "r²SCAN+rVV10", "program": "our DFT code", "energy_above_hull_meV_per_atom": 213, "magnetic_order": "none"}, "notes_on_the_results": {"notes": ["The remaining notes are on the crystal's structure and ground state.", "Its volume ends 6% smaller than in the measured structure from which it began. The calculation leaves out thermal and zero-point expansion."]}, "run_times": {"this_property": ["Our DFT code, r²SCAN+rVV10 single point with Bader charges (58 atoms, 75 k-points): 78 s on 16 vCPUs (AMD EPYC)."]}}